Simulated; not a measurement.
{"formula": "NbFeSb", "space_group": "F-43m", "property": "infrared spectrum", "method": {"name": "r²SCAN, from the harmonic vibrations at Γ and the Born charges", "program": "dft", "known_error": "In our tests of r²SCAN on 200 measured infrared and Raman lines of 41 crystals, half of the frequencies were within 1.6% and nine in ten within 7%, soft ones worst, but no intensity was compared with a measurement."}, "notes": ["By symmetry, the optical modes are 2T2, seen in both Raman and infrared spectra.", "The values leave out spin–orbit coupling."], "caution": "The crystal's structure or ground state is in some doubt; see the notes after the results.", "values": {"infrared_active_lines": 2, "strongest_line_cm-1": 266, "its_intensity_km_per_mol": 3772, "total_intensity_km_per_mol": 3978, "highest_polar_longitudinal_frequency_cm-1": 358, "lines": [{"frequency_cm-1": 209, "symmetry": "T2", "relative_intensity": 5, "raman_active": true, "kinetic_energy": "Nb 58%, Sb 42%"}, {"frequency_cm-1": 266, "symmetry": "T2", "relative_intensity": 100, "raman_active": true, "kinetic_energy": "Fe 79%", "motion": "stretches Fe–Sb"}]}, "structure": {"cell": {"a": 5.925}, "sites": [["Nb", "4a", 0, 0, 0], ["Fe", "4c", 0.25, 0.25, 0.25], ["Sb", "4b", 0.5, 0.5, 0.5]], "relaxed_in": "r²SCAN", "starting_structure": "a calculated one from the Materials Project"}, "ground_state": {"method": "r²SCAN", "program": "dft", "energy_above_hull_meV_per_atom": 0, "magnetic_order": "none"}, "notes_on_the_results": {"notes": ["The Born charges, as means over directions and each element's atoms, are 5.00 for Nb, −7.60 for Fe and 2.61 for Sb. A flat surface's strongest phonon polariton, at which the permittivity is −1, lies at 354 cm⁻¹.", "The lines are at their harmonic, transverse frequencies. Stability away from Γ wasn't calculated. Intensities are areas, averaged over directions and for a mole of the formula as it's written. A relative one has the largest as 100. Only the main shares of the kinetic energy are given. A line with no motion named may still stretch bonds.", "The remaining notes are on the crystal's structure and ground state.", "Without spin–orbit coupling, a narrow gap in r²SCAN of a compound of Sb, Te, Hg or Tl can be too wide as well as too narrow."]}, "run_times": {"this_property": ["r²SCAN DFPT Γ-point phonons, permittivity and Born charges with their ground state (3 atoms, 432 k-points, 432-point k-mesh for the density and further k-points of its own for the field's response): 15 s on 4 vCPUs (AMD EPYC)."]}}